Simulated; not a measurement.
{"formula": "Hf4TaFe5", "space_group": "P4/mmm", "property": "relaxed structure and formation energy", "method": {"name": "r²SCAN", "program": "our DFT code", "known_error": "On magnetic metals in our tests, it missed measured formation enthalpies by 0.08 eV per atom and volumes by 2% on average. Its competing phases and elements may have used any of our builds. Put on one zero, their energies agreed within 0.13 meV per atom in nine of ten, but about one magnetic run in fifty ended in another state."}, "notes": ["A learned potential took the relaxation's first steps, and DFT finished it. No distortion of lower symmetry was looked for, except any that an order of spins or orbitals brings, so the crystal may be unstable against one.", "The values with spin–orbit coupling rest on a further run, with no atom moved and the spins started along c. All the others leave it out. In our tests on six compounds, our DFT code and VASP differed by 0.01 eV per atom on average in the coupling's effect on the formation energy.", "The hull is built from a list of measured and predicted phases of these elements, in the same method. Most of those were relaxed by a learned potential and then loosely by DFT, which in a few left the potential's cell as it was.", "In our tests the cohesive energies of 22 transition metals missed by 0.4 eV per atom on average, and a compound carries its elements' errors in proportion.", "The states at the Fermi level are averaged over about 0.1 eV.", "A label such as Hf1 counts that element's sites, in the structure's order.", "The formation energy is relative to hcp Hf, bcc Ta and ferromagnetic bcc Fe.", "Our list of phases has no other structure of this formula, so none was compared.", "r²SCAN puts the magnetic metals Cr, Fe and Co too low in energy beside many of their compounds, so one that has been made can seem unstable, most of all where that element is among its competing phases. In our tests, the formation energies of CoSb, Co₂P, Zr₂Co, HfCo₂, FeGe, FeSi and Cr₃Si lay about 0.1 to 0.2 eV per atom above measured ones, but those of Pt's alloys with Cr or Fe (CrPt₃, FePt, FePt₃ and Fe₃Pt) lay about as far below.", "r²SCAN can give a metal moments that are too large, or that the real one lacks, and can choose the wrong order."], "caution": "Some of these results are doubtful; see the notes after them.", "values": {"formation_energy_eV_per_atom": -0.116, "energy_above_hull_meV_per_atom": 77, "cohesive_energy_eV_per_atom": 5.79, "band_gap_eV": 0.0, "states_at_fermi_level_per_eV_per_atom": 0.41, "unenhanced_sommerfeld_coefficient_mJ_per_K2_per_mol_of_atoms": 0.96, "density_g_per_cm3": 12.82, "volume_Å3_per_atom": 15.21, "magnetic_order": "antiferromagnetic", "kind_of_order_is_decided_in_this_method": true, "net_moment_μB_per_formula_unit": 0.0, "formation_energy_with_spin_orbit_eV_per_atom": -0.129, "band_gap_with_spin_orbit_eV": 0.0, "states_at_fermi_level_with_spin_orbit_per_eV_per_atom": 0.4, "dimensions_of_bonding": 3, "is_polar": false, "nearest_neighbours_Å": {"Ta–Fe": 2.64, "Hf–Fe": 2.69}, "neighbours": {"Hf1": "8 Fe (4 at 2.69 and 4 at 2.76 Å), 5 Hf (4 at 3.11 and 1 at 3.15 Å) and 1 Ta at 3.13 Å", "Hf2": "8 Fe (4 at 2.71 and 4 at 2.72 Å) and 6 Hf (4 at 3.11, 1 at 3.15 and 1 at 3.16 Å)", "Ta": "8 Fe at 2.64 Å, 4 Ta at 3.11 Å and 2 Hf at 3.13 Å", "Fe1": "8 Hf at 2.71 Å and 6 Fe (4 at 3.11 and 2 at 3.18 Å)", "Fe2": "4 Ta at 2.64 Å, 4 Hf at 2.76 Å and 5 Fe (1 at 2.93 and 4 at 3.11 Å)", "Fe3": "8 Hf (4 at 2.69 and 4 at 2.72 Å) and 6 Fe (4 at 3.11, 1 at 3.18 and 1 at 3.22 Å)"}, "lowest_mixture_of_other_formulas": [{"formula": "HfFe2", "space_group": "Fd-3m", "share_of_atoms": 0.75, "formation_energy_eV_per_atom": -0.256, "structure_is_from": "the Materials Project"}, {"formula": "Hf", "share_of_atoms": 0.15}, {"formula": "Ta", "space_group": "P-42_1m", "share_of_atoms": 0.1, "formation_energy_eV_per_atom": -0.01, "lies_below_the_elements_reference": true, "structure_is_from": "the Materials Project"}], "energy_above_that_mixture_meV_per_atom": 77}, "structure": {"cell": {"a": 3.11, "c": 15.724}, "sites": [["Hf", "2g", 0, 0, 0.1992], ["Hf", "2g", 0, 0, 0.3996], ["Ta", "1a", 0, 0, 0], ["Fe", "1d", 0.5, 0.5, 0.5], ["Fe", "2h", 0.5, 0.5, 0.0933], ["Fe", "2h", 0.5, 0.5, 0.2978]], "relaxed_in": "r²SCAN", "before_relaxation": {"source": "a calculated one from the Alexandria database", "space_group": "P4/mmm", "cell": {"a": 3.115, "c": 15.648}, "sites": [["Hf", "2g", 0, 0, 0.1982], ["Hf", "2g", 0, 0, 0.3992], ["Ta", "1a", 0, 0, 0], ["Fe", "1d", 0.5, 0.5, 0.5], ["Fe", "2h", 0.5, 0.5, 0.094], ["Fe", "2h", 0.5, 0.5, 0.2981]]}}, "notes_on_the_results": {"notes": ["The relaxed crystal is itself among the listed phases, one from Alexandria.", "In its magnetic order, a distortion strains the crystal by up to 0.8%, which is averaged out in the structure that is given."]}, "run_times": {"relaxation_and_ground_state": ["The learned potential PET-OMat, first guess at the structure, which DFT may not use (10 atoms): 14 s on 4 vCPUs (AMD EPYC).", "Our DFT code, r²SCAN single point, 2 runs (10 atoms, spin-polarised): 62 s (64 k-points) and 89 s (288 k-points, light settings) on 4 vCPUs (AMD EPYC).", "Our DFT code, r²SCAN single point, 4 runs (20 atoms, 200 k-points, spin-polarised, light settings): 37 s to 6.9 min each on 16 vCPUs (AMD EPYC), summing to 9.2 min.", "Our DFT code, r²SCAN relaxation, with its SCF unconverged, 2 runs (10 atoms, 288 k-points, spin-polarised): 1.7 min and 2.6 min (1 step) on 16 vCPUs (AMD EPYC).", "Our DFT code, r²SCAN relaxation, 2 runs (10 atoms, 288 k-points, spin-polarised): 13 min (6 steps) and 17 min (8 steps) on 16 vCPUs (AMD EPYC).", "Our DFT code, r²SCAN single point, 21 runs (10 atoms): from 13 s (324 k-points, light settings) to 1.9 min (324 k-points, spin-polarised, light settings) on 4 vCPUs (AMD EPYC), summing to 16 min.", "Our DFT code, r²SCAN single point, 25 runs (20 atoms, spin-polarised): from 22 s (196 k-points, light settings) to 84 s (200 k-points, light settings) on 16 vCPUs (AMD EPYC), summing to 17 min.", "Our DFT code, r²SCAN relaxation, 11 runs (spin-polarised): from 20 s (10 atoms, 256 k-points, 7 steps) to 2.0 min (20 atoms, 288 k-points, 5 steps) on 16 vCPUs (AMD EPYC), summing to 9.8 min.", "Our DFT code, r²SCAN single point with band energies (20 atoms, 288 k-points, bands at 156 k-points, spin-polarised): 2.1 min on 16 vCPUs (AMD EPYC).", "Our DFT code, r²SCAN single point with density of states (20 atoms, 72 k-points, 576-point k-mesh for the density of states, spin-polarised): 53 s on 16 vCPUs (AMD EPYC).", "Our DFT code, r²SCAN+SOC single point with density of states (20 atoms, 72 k-points, 576-point k-mesh for the density of states): 4.4 min on 16 vCPUs (AMD EPYC).", "Together these used 22 vCPU-hours."]}}